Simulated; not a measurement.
{"formula": "Y8Zn2Ga", "space_group": "C2/m", "property": "relaxed structure and formation energy", "method": {"name": "r²SCAN", "program": "dft", "known_error": "On alloys and other crystals with few anions or none in our tests, it missed measured formation enthalpies by 0.05 eV per atom and volumes by 1.5% on average. Its competing phases and elements may have used any of our builds. Put on one zero, their energies agreed within 0.13 meV per atom in nine of ten, but about one magnetic run in fifty ended in another state."}, "notes": ["A learned potential took the relaxation's first steps, and DFT finished it. No distortion of lower symmetry was looked for, except any that an order of spins or orbitals brings, so the crystal may be unstable against one.", "The hull is built from a list of measured and predicted phases of these elements, in the same method. Most of those were relaxed by a learned potential and then loosely by DFT, which in a few left the potential's cell as it was.", "In our tests the cohesive energies of 22 transition metals missed by 0.4 eV per atom on average, and a compound carries its elements' errors in proportion.", "The states at the Fermi level are averaged over about 0.1 eV.", "A label such as Y1 counts that element's sites, in the structure's order.", "The formation energy is relative to hcp Y (ferromagnetic in r²SCAN, unlike the real metal; the moments lower that metal by about 40 meV per Y atom), hcp Zn and α-Ga.", "Our list of phases has no other structure of this formula, so none was compared."], "caution": "Some of these results are doubtful; see the notes after them.", "values": {"formation_energy_eV_per_atom": -0.241, "energy_above_hull_meV_per_atom": 56, "cohesive_energy_eV_per_atom": 3.76, "band_gap_eV": 0.0, "states_at_fermi_level_per_eV_per_atom": 0.73, "unenhanced_sommerfeld_coefficient_mJ_per_K2_per_mol_of_atoms": 1.71, "density_g_per_cm3": 5.02, "volume_Å3_per_atom": 27.39, "magnetic_order": "ferromagnetic", "kind_of_order_is_decided_in_this_method": false, "net_moment_μB_per_formula_unit": 0.65, "dimensions_of_bonding": 3, "is_polar": false, "nearest_neighbours_Å": {"Y–Zn": 2.84, "Y–Ga": 3.05}, "neighbours": {"Y1": "1 Ga at 3.05 Å, 2 Zn at 3.25 Å and 9 Y at 3.42 to 3.81 Å", "Y2": "3 Zn (1 at 2.85 and 2 at 3.18 Å), 1 Ga at 3.08 Å and 6 Y at 3.41 to 3.65 Å", "Y3": "3 Zn (1 at 2.84 and 2 at 3.47 Å) and 8 Y at 3.41 to 3.65 Å", "Y4": "1 Zn at 2.89 Å, 2 Ga at 3.09 Å and 9 Y at 3.41 to 3.90 Å", "Zn": "9 Y at 2.84 to 3.47 Å", "Ga": "8 Y (2 at 3.05, 2 at 3.08 and 4 at 3.09 Å) [cube]"}, "lowest_mixture_of_other_formulas": [{"formula": "Y2Zn", "space_group": "Pnma", "share_of_atoms": 0.545, "formation_energy_eV_per_atom": -0.273, "structure_is_from": "OQMD"}, {"formula": "Y3Ga2", "space_group": "I4/mcm", "share_of_atoms": 0.227, "formation_energy_eV_per_atom": -0.653, "structure_is_from": "the Materials Project"}, {"formula": "Y", "share_of_atoms": 0.227}], "energy_above_that_mixture_meV_per_atom": 56}, "structure": {"cell": {"a": 18.002, "b": 5.146, "c": 6.85, "beta": 108.27}, "sites": [["Y", "4i", 0.0911, 0, 0.4584], ["Y", "4i", 0.169, 0, 0.9837], ["Y", "4i", 0.3012, 0, 0.6738], ["Y", "4i", 0.4727, 0, 0.2171], ["Zn", "4i", 0.321, 0, 0.2788], ["Ga", "2a", 0, 0, 0]], "relaxed_in": "r²SCAN", "before_relaxation": {"source": "a calculated one from the Alexandria database", "space_group": "C2/m", "cell": {"a": 17.858, "b": 5.115, "c": 6.932, "beta": 107.41}, "sites": [["Y", "4i", 0.0917, 0, 0.458], ["Y", "4i", 0.1682, 0, 0.9763], ["Y", "4i", 0.3012, 0, 0.6814], ["Y", "4i", 0.4728, 0, 0.2222], ["Zn", "4i", 0.3173, 0, 0.2833], ["Ga", "2a", 0, 0, 0]]}}, "notes_on_the_results": {"notes": ["The magnetic order is undecided, since a rougher run with opposed spins, which are slight within the atomic spheres, ended near or below parallel spins and wasn't followed up. DFT often gives a metal weak moments that the real one lacks, so this one's may not be real."]}, "run_times": {"relaxation_and_ground_state": ["The learned potential PET-MAD, first guess at the structure, which DFT may not use (11 atoms): 15 s on 4 vCPUs (AMD EPYC).", "r²SCAN single point (11 atoms, 36 k-points, spin-polarised): 28 s on 4 vCPUs (AMD EPYC).", "r²SCAN single point, 12 runs: from 9 s (11 atoms, 200 k-points, light settings) to 96 s (22 atoms, 96 k-points, spin-polarised, light settings) on 16 vCPUs (AMD EPYC), summing to 8.1 min.", "r²SCAN relaxation, 2 runs (11 atoms, 144 k-points): 15 s (5 steps) and 40 s (spin-polarised, 7 steps) on 16 vCPUs (AMD EPYC).", "r²SCAN single point with band energies (11 atoms, 320 k-points, bands at 233 k-points, spin-polarised): 57 s on 16 vCPUs (AMD EPYC).", "Together these used 2.7 vCPU-hours."]}}